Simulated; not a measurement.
{"formula": "C14H13N3O", "space_group": "P2_1", "property": "Bader charges", "method": {"name": "r²SCAN+rVV10, with Bader's analysis of the density", "program": "our DFT code", "known_error": "In our tests on over 100 crystals, our DFT code's and VASP's mean charges of an element differed by 0.01 e in the median, and by about 0.3 e at most, in perchlorates, where our DFT code's match a calculation with all the electrons."}, "notes": ["Sites are numbered by element in the order of the structure's list, and are given only where an element's atoms differ by 0.05 e or more.", "A Bader charge is not an oxidation state: in a salt it's usually smaller, and in an alloy it also counts how the atoms share the space.", "Our own script averages the atoms' charges, and gives any maximum of the density on a bond between two like atoms of a non-metal or metalloid to those atoms.", "The remaining notes are on the crystal's structure and ground state.", "In a crystal of molecules, the gap in r²SCAN+rVV10 was typically 35 to 45% narrower than by G₀W₀ in our tests."], "caution": "The crystal's structure or ground state is in some doubt; see the notes after the results.", "values": {"mean_charges_e": {"C": 0.15, "H": 0.06, "O": -1.16, "N": -0.56}, "charges_of_unlike_sites_e": {"C1": 0.01, "C2": -0.01, "C3": -0.02, "C4": -0.03, "C5": 0.47, "C6": 0.34, "C7": -0.02, "C8": -0.04, "C9": -0.04, "C10": 0.57, "C11": 0.47, "C12": 0.45, "C13": -0.04, "C14": -0.02, "H1": 0.07, "H2": 0.08, "H3": 0.06, "H4": 0.02, "H5": 0.06, "H6": 0.06, "H7": 0.03, "H8": 0.03, "H9": 0.05, "H10": 0.03, "H11": 0.1, "H12": 0.07, "H13": 0.08, "N1": -0.65, "N2": -0.39, "N3": -0.64}, "mean_basin_volumes_Å3": {"C": 10.2, "H": 6.6, "O": 14.0, "N": 13.9}}, "structure": {"cell": {"a": 6.194, "b": 9.009, "c": 10.614, "beta": 103.32}, "sites": [["C", "2a", 0.082, 0, 0.1608], ["C", "2a", -0.0429, 0.5381, 0.9698], ["C", "2a", -0.0062, 0.6181, 0.4655], ["C", "2a", 0.0749, 0.4109, 0.8005], ["C", "2a", 0.0951, 0.5921, 0.3621], ["C", "2a", 0.1465, 0.4907, 0.0569], ["C", "2a", 0.2838, 0.0575, 0.2542], ["C", "2a", 0.1044, 0.7103, 0.5624], ["C", "2a", 0.2642, 0.36, 0.8876], ["C", "2a", 0.3037, 0.4006, 0.018], ["C", "2a", 0.3031, 0.6568, 0.3587], ["C", "2a", 0.368, 0.7595, 0.9286], ["C", "2a", 0.3129, 0.7743, 0.56], ["C", "2a", 0.4157, 0.7486, 0.46], ["H", "2a", 0.1663, 0.0703, 0.534], ["H", "2a", 0.1579, 0.1079, 0.9942], ["H", "2a", 0.0502, 0.3807, 0.6992], ["H", "2a", 0.2847, 0.0252, 0.3532], ["H", "2a", 0.0299, 0.7376, 0.6424], ["H", "2a", 0.2406, 0.7359, 0.8421], ["H", "2a", 0.4367, 1.0152, 0.2322], ["H", "2a", 0.2927, 0.1785, 0.25], ["H", "2a", 0.2927, 0.8099, 1.0018], ["H", "2a", 0.4527, 0.6573, 0.9672], ["H", "2a", 0.3793, 0.2883, 0.8535], ["H", "2a", 0.4264, 0.2993, 0.5423], ["H", "2a", 0.3912, 0.846, 0.6397], ["O", "2a", 0.4811, 0.3592, 0.1103], ["N", "2a", 0.0199, 0.5163, 0.2512], ["N", "2a", 0.1789, 0.538, 0.1878], ["N", "2a", 0.3522, 0.6205, 0.245]], "relaxed_in": "r²SCAN+rVV10", "starting_structure": "a measured one from the Crystallography Open Database"}, "ground_state": {"method": "r²SCAN+rVV10", "program": "our DFT code", "energy_above_hull_meV_per_atom": 246, "magnetic_order": "none"}, "notes_on_the_results": {"notes": ["The remaining notes are on the crystal's structure and ground state.", "The crystal's relaxation moved far from the starting structure.", "Its volume ends 9% smaller and its cell's a ends 13% shorter than in the measured structure from which it began. The calculation leaves out thermal and zero-point expansion."]}, "run_times": {"this_property": ["Our DFT code, r²SCAN+rVV10 single point with Bader charges (62 atoms, 60 k-points): 49 s on 16 vCPUs (AMD EPYC)."]}}